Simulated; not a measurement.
{"material": "PbFI on In₂Se₃-oct", "family": "stacked monolayers of unlike semiconductors", "design": {"first": "In2Se3-oct", "second": "PbFI"}, "what": "The band offsets of one monolayer on another. The barrier for an electron is the second sheet's conduction edge less the first's, and for a hole the first's valence edge less the second's. Where a sheet's two faces are of different elements, the one named last faces the other sheet. A polar sheet's free structure may be given either way up. No sheet's stability was tested. Structures are Cartesian, in Å.", "method": "The programs are VASP 6.6.1 (our patched build r9) and our DFT code, both without spin polarisation. Each free sheet is relaxed in r²SCAN+rVV10 in VASP, within its structure type, after a rough relaxation in PBEsol. Its band edges against the vacuum are from HSE06 in VASP, plus a shift by spin–orbit coupling. Its r²SCAN edges, which are given for comparison, are also VASP's, without the coupling. For In₂Se₃-oct, the spin–orbit shift is from r²SCAN in VASP. The rise in the vacuum level across In₂Se₃-oct is from HSE06 in VASP, without the coupling. For PbFI, the spin–orbit shift is the difference between HSE06's bands with and without the coupling, in our DFT code. That sheet's bands are then interpolated onto a finer k-mesh, with the help of r²SCAN's bands with the coupling, also from our DFT code. A slightly strained common cell gives the spacing, the binding and the dipole that joining makes, which is added to the offsets. The stack is relaxed in r²SCAN+rVV10 in VASP, with no dipole correction, and then in our DFT code, with a dipole correction, to forces of 0.03 eV/Å. Its binding and dipole are from single points in r²SCAN+rVV10 in our DFT code, with a dipole correction and without spin–orbit coupling. The common cell stands for a twisted or incommensurate stack, on which the spacing and binding depend. The sheets' mixing of states and screening of each other are left out, as are excitons, and an alloy is one ordered cell. The check against measurements used only VASP, with spin–orbit shifts from r²SCAN, so the steps in our DFT code are untested against measurement.", "check_against_measurements": {"summary": "No barrier for electrons was scored against a measurement in this family. Five between dichalcogenides of Mo, W or Pt were missed by 0.07 eV on average (Baranowski 2017, Li 2021, Catanzaro 2023, Zhao 2024, Zhang 2025). The one that was found for another sheet, from MoS₂ into BN, is converted from two measurements for holes that disagree (Xing 2020, Huberich 2026), and the calculation is 1.3 eV under their mean. The barrier for holes failed its check, mostly through doubtful measurements that it missed by up to 2.8 eV, as from WSe₂ into SnS₂ (Zribi 2019). It was 0.4 to 0.5 eV too small into BN from three dichalcogenides (Ulstrup 2019, Sushko 2020, Magorrian 2022), and 0.4 too large from MoSe₂ into PbI₂ (Xiao 2020). From WS₂ into GaS it is 0.97 eV, against 0.58 for stoichiometric GaS and 0.92 for a sulphur-poor film (Lu 2021). The least change below is a guess from those misses. No binding energy was checked.", "properties": {"barrier for electrons": {"bar": "unchecked", "least_change_taken_as_resolved": "0.6 eV"}}, "failed": {"barrier for holes": "an error in a change of 1.12 eV, against a bar of 0.35 and 1.07 for predicting no change, mostly through three doubtful measurements among nine"}}, "caution": "Some of these results are doubtful; see the notes after them.", "first": {"name": "In2Se3-oct", "formula": "In2Se3", "structure_type": "the polar α form, whose octahedral In is nearer the other sheet for oct, and whose tetrahedral In for tet", "edges_against_the_facing_vacuum_eV": {"r2SCAN": {"valence": -6.705, "conduction": -5.499}, "HSE06": {"valence": -6.989, "conduction": -5.432}, "HSE06_with_spin_orbit_shift": {"valence": -6.934, "conduction": -5.43}}, "edges_in_this_cell's_zone": ["Γ", "Γ"], "gap_eV": 1.504, "least_direct_gap_eV": 1.504, "vacuum_rise_from_far_to_facing_side_eV": 1.433, "before_relaxing": {"symbols": ["Se", "In", "Se", "In", "Se"], "cell": [[4.0348, 0.0, 0.0], [-2.0174, 3.494239, 0.0], [0.0, 0.0, 20.217328]], "positions": [[0.0, 0.0, 7.0], [0.0, 2.329493, 8.199109], [0.0, 2.329493, 10.819109], [2.0174, 1.164746, 12.018218], [0.0, 0.0, 13.217328]]}, "relaxed": {"symbols": ["Se", "In", "Se", "In", "Se"], "cell": [[4.032916, 0.0, 0.0], [-2.016458, 3.492607, 0.0], [0.0, 0.0, 20.744168]], "positions": [[0.0, 0.0, 7.0], [-0.0, 2.328405, 8.237844], [-0.0, 2.328405, 10.748834], [2.016458, 1.164202, 12.42927], [0.0, 0.0, 13.744168]]}}, "second": {"name": "PbFI", "formula": "PbIF", "structure_type": "square, like PbFCl", "edges_against_the_facing_vacuum_eV": {"r2SCAN": {"valence": -6.856, "conduction": -4.096}, "HSE06": {"valence": -7.173, "conduction": -3.957}, "HSE06_with_spin_orbit_shift": {"valence": -6.851, "conduction": -4.159}}, "edges_in_this_cell's_zone": ["0.31 Å⁻¹ from Γ", "Γ"], "gap_eV": 2.692, "least_direct_gap_eV": 3.078, "vacuum_rise_from_far_to_facing_side_eV": 0.0, "before_relaxing": {"symbols": ["I", "Pb", "F", "F", "Pb", "I"], "cell": [[3.944, 0.0, 0.0], [0.0, 3.944, 0.0], [0.0, 0.0, 20.2392]], "positions": [[0.0, 1.972, 7.0], [1.972, 0.0, 8.89], [0.0, 0.0, 10.1196], [1.972, 1.972, 10.1196], [0.0, 1.972, 11.3492], [1.972, 0.0, 13.2392]]}, "relaxed": {"symbols": ["I", "Pb", "F", "F", "Pb", "I"], "cell": [[4.173174, 0.0, 0.0], [0.0, 4.173174, 0.0], [0.0, 0.0, 20.123695]], "positions": [[0.0, 2.086587, 7.0], [2.086587, 0.0, 8.608933], [0.0, 0.0, 10.061847], [2.086587, 2.086587, 10.061847], [0.0, 2.086587, 11.514761], [2.086587, 0.0, 13.123695]]}}, "alignment": "type I, with both carriers lowest in In₂Se₃-oct", "barriers_from_first_into_second_eV": {"electron": 1.162, "hole": 0.025}, "stack": {"principal_strains": [[0.007, -0.0121], [0.0126, -0.0068]], "spacing_A": 3.558, "rigid_binding_meV_per_A2": 11.26, "rise_of_second_sheet_by_the_dipole_eV": -0.108, "before_relaxing": {"symbols": ["Se", "In", "Se", "In", "Se", "Se", "In", "Se", "In", "Se", "Se", "In", "Se", "In", "Se", "Se", "In", "Se", "In", "Se", "Se", "In", "Se", "In", "Se", "Se", "In", "Se", "In", "Se", "Se", "In", "Se", "In", "Se", "Se", "In", "Se", "In", "Se", "Se", "In", "Se", "In", "Se", "Se", "In", "Se", "In", "Se", "Se", "In", "Se", "In", "Se", "Se", "In", "Se", "In", "Se", "Se", "In", "Se", "In", "Se", "Se", "In", "Se", "In", "Se", "Se", "In", "Se", "In", "Se", "I", "Pb", "F", "F", "Pb", "I", "I", "Pb", "F", "F", "Pb", "I", "I", "Pb", "F", "F", "Pb", "I", "I", "Pb", "F", "F", "Pb", "I", "I", "Pb", "F", "F", "Pb", "I", "I", "Pb", "F", "F", "Pb", "I", "I", "Pb", "F", "F", "Pb", "I", "I", "Pb", "F", "F", "Pb", "I", "I", "Pb", "F", "F", "Pb", "I", "I", "Pb", "F", "F", "Pb", "I", "I", "Pb", "F", "F", "Pb", "I", "I", "Pb", "F", "F", "Pb", "I"], "cell": [[11.952045, 0.0, 0.0], [-5.976022, 17.584574, 0.0], [0.0, 0.0, 30.341863]], "positions": [[3.984015, 14.067659, 7.0], [3.984015, 11.723049, 8.237844], [3.984015, 11.723049, 10.748834], [1.992007, 12.895354, 12.42927], [3.984015, 14.067659, 13.744168], [5.976022, 10.550744, 7.0], [5.976022, 8.206134, 8.237844], [5.976022, 8.206134, 10.748834], [3.984015, 9.37844, 12.42927], [5.976022, 10.550744, 13.744168], [7.96803, 7.033829, 7.0], [7.96803, 4.689219, 8.237844], [7.96803, 4.689219, 10.748834], [5.976022, 5.861525, 12.42927], [7.96803, 7.033829, 13.744168], [9.960037, 3.516915, 7.0], [9.960037, 1.172305, 8.237844], [9.960037, 1.172305, 10.748834], [7.96803, 2.34461, 12.42927], [9.960037, 3.516915, 13.744168], [0.0, 14.067659, 7.0], [0.0, 11.723049, 8.237844], [0.0, 11.723049, 10.748834], [-1.992007, 12.895354, 12.42927], [0.0, 14.067659, 13.744168], [1.992007, 10.550744, 7.0], [1.992007, 8.206134, 8.237844], [1.992007, 8.206134, 10.748834], [0.0, 9.37844, 12.42927], [1.992007, 10.550744, 13.744168], [3.984015, 7.033829, 7.0], [3.984015, 4.689219, 8.237844], [3.984015, 4.689219, 10.748834], [1.992007, 5.861525, 12.42927], [3.984015, 7.033829, 13.744168], [5.976022, 3.516915, 7.0], [5.976022, 1.172305, 8.237844], [5.976022, 1.172305, 10.748834], [3.984015, 2.34461, 12.42927], [5.976022, 3.516915, 13.744168], [7.96803, 0.0, 7.0], [1.992007, 15.239963, 8.237844], [1.992007, 15.239963, 10.748834], [0.0, 16.412269, 12.42927], [7.96803, 0.0, 13.744168], [-3.984015, 14.067659, 7.0], [-3.984015, 11.723049, 8.237844], [-3.984015, 11.723049, 10.748834], [5.976022, 12.895354, 12.42927], [-3.984015, 14.067659, 13.744168], [-1.992007, 10.550744, 7.0], [-1.992007, 8.206134, 8.237844], [-1.992007, 8.206134, 10.748834], [7.96803, 9.37844, 12.42927], [-1.992007, 10.550744, 13.744168], [0.0, 7.033829, 7.0], [0.0, 4.689219, 8.237844], [0.0, 4.689219, 10.748834], [-1.992007, 5.861525, 12.42927], [0.0, 7.033829, 13.744168], [1.992007, 3.516915, 7.0], [1.992007, 1.172305, 8.237844], [1.992007, 1.172305, 10.748834], [0.0, 2.34461, 12.42927], [1.992007, 3.516915, 13.744168], [3.984015, 0.0, 7.0], [-1.992007, 15.239963, 8.237844], [-1.992007, 15.239963, 10.748834], [-3.984015, 16.412269, 12.42927], [3.984015, 0.0, 13.744168], [0.0, 0.0, 7.0], [5.976022, 15.239963, 8.237844], [5.976022, 15.239963, 10.748834], [3.984015, 16.412269, 12.42927], [0.0, 0.0, 13.744168], [4.792017, 13.35843, 23.341863], [1.804006, 13.35843, 21.73293], [3.298011, 14.823811, 20.280016], [3.298011, 11.893049, 20.280016], [4.792017, 13.35843, 18.827102], [1.804006, 13.35843, 17.218168], [7.780028, 10.427668, 23.341863], [4.792017, 10.427668, 21.73293], [6.286022, 11.893049, 20.280016], [6.286022, 8.962287, 20.280016], [7.780028, 10.427668, 18.827102], [4.792017, 10.427668, 17.218168], [-1.184006, 13.35843, 23.341863], [-4.172017, 13.35843, 21.73293], [-2.678011, 14.823811, 20.280016], [-2.678011, 11.893049, 20.280016], [-1.184006, 13.35843, 18.827102], [-4.172017, 13.35843, 17.218168], [1.804006, 10.427668, 23.341863], [-1.184006, 10.427668, 21.73293], [0.31, 11.893049, 20.280016], [0.31, 8.962287, 20.280016], [1.804006, 10.427668, 18.827102], [-1.184006, 10.427668, 17.218168], [4.792017, 7.496906, 23.341863], [1.804006, 7.496906, 21.73293], [3.298011, 8.962287, 20.280016], [3.298011, 6.031525, 20.280016], [4.792017, 7.496906, 18.827102], [1.804006, 7.496906, 17.218168], [7.780028, 4.566143, 23.341863], [4.792017, 4.566143, 21.73293], [6.286022, 6.031525, 20.280016], [6.286022, 3.100762, 20.280016], [7.780028, 4.566143, 18.827102], [4.792017, 4.566143, 17.218168], [10.768039, 1.635381, 23.341863], [7.780028, 1.635381, 21.73293], [9.274034, 3.100762, 20.280016], [9.274034, 0.17, 20.280016], [10.768039, 1.635381, 18.827102], [7.780028, 1.635381, 17.218168], [-1.184006, 7.496906, 23.341863], [7.780028, 7.496906, 21.73293], [-2.678011, 8.962287, 20.280016], [9.274034, 6.031525, 20.280016], [-1.184006, 7.496906, 18.827102], [7.780028, 7.496906, 17.218168], [1.804006, 4.566143, 23.341863], [-1.184006, 4.566143, 21.73293], [0.31, 6.031525, 20.280016], [0.31, 3.100762, 20.280016], [1.804006, 4.566143, 18.827102], [-1.184006, 4.566143, 17.218168], [4.792017, 1.635381, 23.341863], [1.804006, 1.635381, 21.73293], [3.298011, 3.100762, 20.280016], [3.298011, 0.17, 20.280016], [4.792017, 1.635381, 18.827102], [1.804006, 1.635381, 17.218168], [1.804006, 16.289192, 23.341863], [-1.184006, 16.289192, 21.73293], [6.286022, 0.17, 20.280016], [0.31, 14.823811, 20.280016], [1.804006, 16.289192, 18.827102], [-1.184006, 16.289192, 17.218168], [-4.172017, 16.289192, 23.341863], [4.792017, 16.289192, 21.73293], [0.31, 0.17, 20.280016], [6.286022, 14.823811, 20.280016], [-4.172017, 16.289192, 18.827102], [4.792017, 16.289192, 17.218168]]}, "relaxed": {"symbols": ["Se", "In", "Se", "In", "Se", "Se", "In", "Se", "In", "Se", "Se", "In", "Se", "In", "Se", "Se", "In", "Se", "In", "Se", "Se", "In", "Se", "In", "Se", "Se", "In", "Se", "In", "Se", "Se", "In", "Se", "In", "Se", "Se", "In", "Se", "In", "Se", "Se", "In", "Se", "In", "Se", "Se", "In", "Se", "In", "Se", "Se", "In", "Se", "In", "Se", "Se", "In", "Se", "In", "Se", "Se", "In", "Se", "In", "Se", "Se", "In", "Se", "In", "Se", "Se", "In", "Se", "In", "Se", "I", "Pb", "F", "F", "Pb", "I", "I", "Pb", "F", "F", "Pb", "I", "I", "Pb", "F", "F", "Pb", "I", "I", "Pb", "F", "F", "Pb", "I", "I", "Pb", "F", "F", "Pb", "I", "I", "Pb", "F", "F", "Pb", "I", "I", "Pb", "F", "F", "Pb", "I", "I", "Pb", "F", "F", "Pb", "I", "I", "Pb", "F", "F", "Pb", "I", "I", "Pb", "F", "F", "Pb", "I", "I", "Pb", "F", "F", "Pb", "I", "I", "Pb", "F", "F", "Pb", "I"], "cell": [[11.952045, 0.0, 0.0], [-5.976022, 17.584574, 0.0], [0.0, 0.0, 30.489282]], "positions": [[3.974001, 14.086393, 7.06667], [3.986969, 11.77013, 8.328216], [3.968731, 11.694462, 10.837563], [1.990181, 12.856707, 12.557736], [4.013753, 14.026575, 13.836075], [5.957397, 10.588965, 7.036746], [5.980926, 8.264546, 8.279104], [5.946834, 8.171653, 10.783376], [3.989279, 9.348515, 12.551059], [6.034554, 10.524401, 13.77172], [7.964758, 7.07221, 7.022476], [7.969882, 4.746476, 8.266753], [7.962824, 4.642372, 10.767938], [5.976384, 5.801289, 12.469265], [7.980205, 6.995558, 13.729702], [9.967896, 3.545456, 7.042734], [9.956811, 1.222866, 8.294633], [9.969995, 1.131749, 10.799426], [7.967556, 2.26318, 12.460871], [9.938734, 3.468461, 13.780862], [0.013426, 14.093958, 7.055055], [-0.002261, 11.774776, 8.309325], [0.021785, 11.693398, 10.816834], [-1.994564, 12.854269, 12.421982], [-0.04053, 14.032758, 13.816533], [1.996472, 10.569336, 7.090414], [1.990626, 8.250166, 8.345048], [1.997496, 8.18925, 10.858408], [-0.0049, 9.339023, 12.523727], [1.9823, 10.520096, 13.87124], [3.970437, 7.064832, 7.073806], [3.991298, 4.739939, 8.313912], [3.967136, 4.672433, 10.824388], [1.991754, 5.852575, 12.552393], [4.018976, 7.009411, 13.845152], [5.967411, 3.54809, 7.046406], [5.982183, 1.224519, 8.29368], [5.965516, 1.137321, 10.799701], [3.984522, 2.322459, 12.497551], [6.001583, 3.474478, 13.793708], [1.992806, 17.600704, 7.060573], [1.992891, 15.283197, 8.324748], [1.993408, 15.20388, 10.832624], [-0.006417, 16.361823, 12.500335], [1.99202, 17.527415, 13.814734], [-3.986281, 14.12227, 7.015479], [-3.983426, 11.789496, 8.237997], [7.962819, 11.697237, 10.740146], [5.981453, 12.853219, 12.459807], [-3.972677, 14.067644, 13.731696], [-1.976693, 10.594482, 7.022976], [-1.994794, 8.268003, 8.261322], [-1.967278, 8.168351, 10.763654], [7.968777, 9.313723, 12.380642], [-2.03936, 10.529205, 13.742708], [0.017736, 7.0663, 7.061862], [-0.007381, 4.74222, 8.303966], [0.023917, 4.664306, 10.812258], [9.96129, 5.790254, 12.438003], [-0.045683, 7.00344, 13.82386], [1.99443, 3.561061, 7.063269], [1.990411, 1.228347, 8.284211], [1.99418, 1.16637, 10.793585], [0.001765, 2.308824, 12.495856], [1.989328, 3.510335, 13.824858], [-1.989181, 17.631755, 7.037496], [-1.988211, 15.300913, 8.263948], [-1.984001, 15.221655, 10.769969], [-3.983588, 16.394132, 12.42873], [3.969171, -0.010722, 13.784396], [5.973616, 17.624295, 7.04045], [5.972382, 15.297531, 8.276962], [5.967904, 15.216011, 10.783521], [3.991187, 16.354741, 12.509016], [0.016437, -0.021981, 13.793673], [4.793714, 13.380551, 23.433333], [1.804627, 13.365806, 21.841213], [3.286858, 14.831677, 20.377435], [3.296465, 11.901746, 20.409387], [4.779427, 13.357487, 18.952177], [1.810279, 13.344941, 17.337429], [7.780534, 10.434264, 23.440006], [4.786741, 10.430787, 21.855791], [6.271741, 11.894968, 20.414864], [6.272966, 8.967514, 20.421809], [7.775053, 10.430368, 18.992653], [4.768083, 10.42493, 17.384739], [-1.186059, 13.379918, 23.430446], [-4.173609, 13.367903, 21.832114], [-2.677564, 14.831165, 20.381558], [-2.669618, 11.89665, 20.416114], [-1.172529, 13.357465, 18.959062], [-4.178814, 13.316798, 17.400177], [1.803184, 10.434595, 23.45247], [-1.17979, 10.430933, 21.852543], [0.316078, 11.9028, 20.411112], [0.318944, 8.959605, 20.418107], [1.807792, 10.43038, 18.962498], [-1.161278, 10.423601, 17.407486], [4.793639, 7.484205, 23.44145], [1.804861, 7.495834, 21.850397], [3.293757, 8.960606, 20.416097], [3.28665, 6.029572, 20.390204], [4.777933, 7.502813, 18.961493], [1.810229, 7.512863, 17.347491], [7.7801, 4.552265, 23.415592], [4.788776, 4.563994, 21.820532], [6.279992, 6.026889, 20.39531], [6.279484, 3.102991, 20.360591], [7.776815, 4.572268, 18.942333], [4.776319, 4.59298, 17.333478], [10.767629, 1.63496, 23.405806], [7.779205, 1.635476, 21.800812], [9.276463, 3.102934, 20.361305], [9.277266, 0.177634, 20.353741], [10.768528, 1.639234, 18.913225], [7.778935, 1.673535, 17.318343], [-1.186332, 7.484685, 23.437959], [7.778201, 7.494397, 21.840205], [-2.671318, 8.965771, 20.423614], [9.275609, 6.029458, 20.396389], [-1.171139, 7.502508, 18.969999], [7.772897, 7.534199, 17.419169], [1.80328, 4.548663, 23.421737], [-1.181817, 4.563011, 21.818485], [0.323757, 6.031416, 20.391705], [0.309157, 3.097219, 20.360016], [1.806062, 4.574229, 18.926214], [-1.169871, 4.606549, 17.349035], [4.792026, 1.633582, 23.405949], [1.803563, 1.63785, 21.801866], [3.300916, 3.096674, 20.35899], [3.297547, 0.171791, 20.353767], [4.789855, 1.640094, 18.912509], [1.803962, 1.61512, 17.307516], [1.803364, 16.308717, 23.413939], [-1.182515, 16.296953, 21.80931], [6.284064, 0.176647, 20.354112], [0.322839, 14.829718, 20.378313], [1.805704, 16.28744, 18.917411], [-1.172046, 16.258863, 17.332902], [-4.171931, 16.304671, 23.409898], [4.789917, 16.296343, 21.810882], [0.307488, 0.17217, 20.353384], [6.282499, 14.833702, 20.381027], [-4.174241, 16.289397, 18.928477], [4.778971, 16.274049, 17.322702]]}}, "notes_on_the_results": {"warnings": ["One barrier is too near zero for this method to settle the type of alignment."]}, "run_times": ["HSE06 bands of a free sheet in our DFT code, on 12×12 k-points (6 atoms): 50 s on 16 vCPUs (AMD EPYC).", "HSE06 bands of a free sheet with spin–orbit coupling in our DFT code, on 12×12 k-points (6 atoms): 5,433 s on 16 vCPUs (Intel Xeon).", "r²SCAN bands of a free sheet with spin–orbit coupling in our DFT code, on 24×24 k-points (6 atoms): 59 s on 16 vCPUs (Intel Xeon).", "relaxation in r²SCAN+rVV10, in our DFT code (147 atoms): 129 s on 32 vCPUs (AMD EPYC).", "single point in r²SCAN+rVV10, in our DFT code (147 atoms): 113 s on 32 vCPUs (Intel Xeon).", "single point in r²SCAN+rVV10, in our DFT code, 2 runs (72 to 75 atoms): 75 to 100 s each on 16 vCPUs (AMD EPYC)."]}